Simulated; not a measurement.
{"what": "Modifying a surface, as before an etch: added HF, on Si₀.₅Ge₀.₅(100)-(2×1), with one H on each dimer atom", "coverage": "6 HF molecules in the cell, which is 4.9 per nm², or 3/4 for each (1×1) cell of the unreconstructed face", "series": "The coverage changes, through 1, 2, 3, 4 and 6 in the cell.", "method": "Plane-wave PAW DFT in our DFT code, with a smooth cutoff centred on 570 eV, a Γ-centred 3×3 mesh, a dipole correction, and Gaussian smearing of 0.02 eV, extrapolated to zero. Slabs and gases were relaxed in r²SCAN+rVV10. RPBE, rev-vdW-DF2 and HSE06 are single points on the r²SCAN+rVV10 structures and lattice, and of those only rev-vdW-DF2 has dispersion. The cell keeps the untreated lattice, so a modified layer can be strained. Energies have no zero-point, thermal or spin–orbit terms, and none is a barrier. Each slab's energy had a search for lower electronic states, spin-polarised ones included (a lighter one in HSE06). Each gas is the lowest of a few shapes, in each functional's own lowest spin, which needn't be the measured ground state.", "starting_surface": "Ge₂₈H₂₄Si₂₈, over 122.5 Å². The slab was cut from the bulk crystal, with 7 atomic layers and an H-capped back. The lowest 2 layers and their H are held. The alloy is one random arrangement, with each layer half Ge and every dimer Si–Ge, whereas Ge gathers at a real face.", "search": "Basin hopping with short anneals, on the learned potentials PET-MAD-XS and PET-MAD-S (1.6), which have no spin, tried 8,206 structures, with the added atoms on the surface, in its bonds and beneath it. From the lowest, 400 more were tried on another learned potential. The lowest structures with other added elements were also tried here, first on a learned potential. The structure shown was missed by this coverage's own search, and made from the lowest with another element in the added one's place. The surface's own atoms could move, but none was added or lost. A structure didn't count if a molecule had come off (but for a hydride that hydrogen bonds hold), if two like added atoms had bonded, if one lay among the held atoms, or if it stood over 6 Å above the starting top. In a rebuilt layer Si and Ge could change places, so its mean, and its step from a plain overlayer, can include that gain. DFT calculated 22 of them and relaxed 11, with PET-MAD-S choosing the optimiser's steps. The lowest in this cell needn't be the real surface's form, nor one that it can reach.", "known_errors": "This kind's check against measurements passed for structures, and missed for energies and levels. In r²SCAN+rVV10, 25 bond lengths of adatoms on metals, Si and Ge were off by a mean 1.3% (0.03 Å), and the commonest site was right in all 30 layers, though for I on Ni(100) the lowest structure was a rebuilt one, and not the measured overlayer. It overbound H, O, Cl and I on metals by a mean 12% of the bond to the free atom (0.41 eV in 14 cases, against a mark of 8%), and by 28% in the four with a halogen. On those 14, rev-vdW-DF2 erred by 12% and RPBE by 5%. They take the lowest calculated coverage, which can be below the measured one. In r²SCAN+rVV10, eight changes of a work function, ionisation energy or electron affinity were off by a mean 38% (0.51 eV, against a mark of 25%), and 11 of 12 measured signs were right. The largest error was 87% (2.6 eV), for O on diamond, where the search found a rebuilt layer that the real surface needn't have. No binding energy was checked on a semiconductor. Against nine measured enthalpies of reactions among main-group gases, the bare electronic energies were off by a mean 2% (0.16 eV) in r²SCAN+rVV10, 8% in RPBE, 5% in rev-vdW-DF2 and 2% in HSE06. Against four of tungsten's fluorides, which also lack spin–orbit coupling, r²SCAN+rVV10 overbound by a mean 7% (0.9 eV). Removal energies haven't been checked against measurements, and aren't etch rates. They can jump by several eV between coverages, with how well the hole heals. Of about 1,600 whose remaining atoms another calculation also reached, a fifth were over 10% lower with the rest in its lowest known form. RPBE's removal energies can be far below the others'. In one test each on Si, TiN and HfO₂, relaxing the slabs in RPBE at its own volume raised them by 1, 5 and 19% (up to 0.65 eV), which closed under a fifth of that difference. A second search, twice as hard and from another seed, ended over 0.05 eV a cell above or below the first in 3 of 78 plain overlayers, and in 33 of 76 rebuilt layers. Those 33 differed by a median 3% of the mean reaction energy (0.04 eV), and four by over 10%. On the same structures and one k-point, VASP differed from our DFT code by a mean 0.7% in both 173 reaction energies (0.01 eV) and 100 removal energies (0.03 eV). Lower structures can still have been missed. A rebuilt layer's shift of levels depends on the structure that its search ended in, which all the methods share. In 76 such layers a second search moved it by a mean 22% (0.24 eV) in r²SCAN+rVV10, and by up to 2 eV, with a change of sign. It moved 78 plain overlayers' shifts by a mean 4%, and seven of those by 0.05 to 0.5 eV.", "lowest_structure_in_r²SCAN+rVV10": "Back bonds broken in the cell: 7. Added atoms that lie beneath a neighbour: 0. Atoms other than H, N, O, S and halogens that lie over 1.2 Å from the starting places that they best match: 1 Ge (up to 2.3 Å) and 2 Si (up to 4.6 Å; 2 lifted by over 1.5 Å, and at most 2.2). Still whole: 0 of the 6 HF. New bonds among the surface's own atoms: 1 Ge–Si.", "reaction_energies_eV (negative is downhill)": [{"reaction": "HF(g) → HF(surface, split or whole)", "mean_from_the_starting_surface": {"r²SCAN+rVV10": -1.38, "RPBE": -0.96, "rev-vdW-DF2": -1.24, "HSE06": -1.15}, "methods_on_its_sign": "they agree", "mean_from_4_to_6_in_the_cell": {"r²SCAN+rVV10": -1.47, "RPBE": -1.14, "rev-vdW-DF2": -1.33, "HSE06": -1.26}}], "taking_off_an_atom": {"about": "The energy to take one atom of the surface into the gas, alone or with ligands from within 5 Å. PET-MAD-S ranked up to 12 unlike atoms that have enough within that reach, mostly with only their own and the nearest others, and DFT relaxed what the easiest of those left behind. That had no further search, so each value is an upper bound on its reaction's energy in this cell. A lone atom was taken from a modified site. Bonds and moves are net changes, since a like atom can drop into the hole. Only these products were tried.", "from_this_surface": [{"leaves_as": "SiF₃(g)", "its_unpaired_electrons_in_r²SCAN+rVV10": 1, "energy_eV": {"r²SCAN+rVV10": 3.08, "RPBE": 2.44, "rev-vdW-DF2": 2.97, "HSE06": 2.86}, "methods_on_the_sign": "they agree", "bonds_cut": {"Ge–Si": 1}, "its_ligands": "It had 3 of its 3 ligands already.", "atoms_tried": 4, "largest_move_of_the_rest_Å": 0.68}, {"leaves_as": "GeH₃(g)", "its_unpaired_electrons_in_r²SCAN+rVV10": 1, "energy_eV": {"r²SCAN+rVV10": 2.6, "RPBE": 1.93, "rev-vdW-DF2": 2.52, "HSE06": 2.39}, "methods_on_the_sign": "they agree", "bonds_cut": {"Ge–Ge": 1}, "its_ligands": "It had 3 of its 3 ligands already.", "atoms_tried": 6, "largest_move_of_the_rest_Å": 4.15}, {"leaves_as": "SiF₄(g)", "its_unpaired_electrons_in_r²SCAN+rVV10": 0, "energy_eV": {"r²SCAN+rVV10": 2.22, "RPBE": 1.48, "rev-vdW-DF2": 1.86, "HSE06": 1.96}, "methods_on_the_sign": "they agree", "bonds_cut": {"Ge–Si": 1, "Si–F": 1}, "net_bonds_gained_by_the_rest": {"Si–H": 1}, "its_ligands": "It had 3 of its 4 ligands, and took 1 from other atoms.", "atoms_tried": 2, "largest_move_of_the_rest_Å": 1.22}], "from_the_starting_surface": [{"leaves_as": "SiH(g)", "its_unpaired_electrons_in_r²SCAN+rVV10": 1, "energy_eV": {"r²SCAN+rVV10": 6.18, "RPBE": 5.19, "rev-vdW-DF2": 5.57, "HSE06": 5.98}, "methods_on_the_sign": "they agree", "bonds_cut": {"Ge–Si": 2, "Si–Si": 1, "Si–H": 1, "Ge–H": 1}, "net_bonds_gained_by_the_rest": {"Si–H": 1}, "its_ligands": "It had 1 of its 1 ligand, but by the net change it left 1 of those behind, and took 1 from other atoms.", "atoms_tried": 10, "largest_move_of_the_rest_Å": 1.93}, {"leaves_as": "GeH(g)", "its_unpaired_electrons_in_r²SCAN+rVV10": 1, "energy_eV": {"r²SCAN+rVV10": 5.93, "RPBE": 4.78, "rev-vdW-DF2": 5.34, "HSE06": 5.79}, "methods_on_the_sign": "they agree", "bonds_cut": {"Ge–Ge": 2, "Ge–Si": 1}, "its_ligands": "It had 1 of its 1 ligand already.", "atoms_tried": 10, "largest_move_of_the_rest_Å": 1.14, "with_the_rest_in_its_lowest_known_form": {"about": "Another calculation reached a lower structure of the remaining atoms, from another starting surface on the same held atoms. Getting there from this one may take several hops, which weren't calculated.", "energy_eV": {"r²SCAN+rVV10": 5.74, "RPBE": 4.57, "rev-vdW-DF2": 5.11, "HSE06": 5.59}}}], "gave_no_value": ["GeF₄"]}, "the_modified_layer": {"about": "All in r²SCAN+rVV10, as means over each group. For the surface's own atoms, two numbers are the values before and after the modification. Bonds are judged by distance. A back bond joins two of the starting surface's atoms, other than H and terminal groups, and counts as broken once it's 25% longer or another atom has gone into it. ICOHP (more negative for a stronger covalent bond, and not a bond energy) and the bond order ICOBI come from our DFT code's own, still provisional projection, and compare only between bonds of the same elements. Bader's charges are left out where their basins are in doubt. Löwdin's depend on the projection, and show only trends. The starting surface already has atoms like the added ones, so which count as added, here and in the structure, goes only by matching their places, and differs from the net change. That also counts any contact that has only slipped across our limit for a bond, with hardly a move.", "added_atoms": [{"atoms": "6 F, bonded to 1 Si", "height_over_those_Å": 0.53, "Bader_charge_e": -0.87, "Löwdin_charge_e": -0.47, "F–Si": {"length_Å": 1.581, "ICOHP_eV": -8.76, "ICOBI": 0.69}}, {"atoms": "4 H, bonded to 1 Si", "height_over_those_Å": 0.78, "Bader_charge_e": -0.67, "Löwdin_charge_e": -0.06, "H–Si": {"length_Å": 1.493, "ICOHP_eV": -6.05, "ICOBI": 0.93}}, {"atoms": "2 H, bonded to 1 Ge", "height_over_those_Å": 0.57, "Bader_charge_e": -0.31, "Löwdin_charge_e": -0.04, "H–Ge": {"length_Å": 1.523, "ICOHP_eV": -6.13, "ICOBI": 0.94}}], "net_change_in_the_count_of_H_atoms, by_their_bonds_to_atoms_other_than_H": {"H on Ge": 3, "H on Si": 3}, "lowest_and_highest_added_atom_over_the_starting_top_Å": [-1.92, 1.63], "mean_distance_to_the_nearest_like_added_atom_Å": {"H": 3.0, "F": 2.53}, "the_surface's_atoms": [{"atoms": "2 Ge, bonded to 1 H of the added atoms", "rise_Å": 0.54, "Bader_charge_e": [0.1, 0.72], "change_of_Löwdin_charge_e": 0.18, "back_bonds_an_atom": {"before": 3.0, "kept": 1.5, "broken": 1.5}, "kept_back_bonds": {"to": "Ge, Si", "length_Å": [2.417, 2.389], "ICOHP_eV": [-5.29, -5.49], "ICOBI": [0.918, 0.951]}}, {"atoms": "2 lifted Si, bonded to 3 F of the added atoms", "rise_Å": 2.2, "Bader_charge_e": [0.81, 2.57], "change_of_Löwdin_charge_e": 1.54, "back_bonds_an_atom": {"before": 3.0, "kept": 1.0, "broken": 2.0}, "kept_back_bonds": {"to": "Ge", "length_Å": [2.451, 2.356], "ICOHP_eV": [-4.93, -6.15], "ICOBI": [0.903, 0.873]}}, {"atoms": "4 Si, bonded to 1 H of the added atoms", "rise_Å": 0.03, "Bader_charge_e": [0.5, 1.18], "change_of_Löwdin_charge_e": 0.11, "back_bonds_an_atom": {"before": 3.5, "kept": 2.2, "broken": 1.2, "new": {"Ge": 0.2}}, "kept_back_bonds": {"to": "Ge, Si", "length_Å": [2.38, 2.368], "ICOHP_eV": [-5.42, -5.53], "ICOBI": [0.924, 0.94]}}], "broken_back_bonds_in_the_cell": 7}, "levels_eV": {"about": "The edges are the highest filled and lowest empty levels on the mesh, from the vacuum over the top face. The whole slab's are often states of its untreated back, so the upper half's take only levels with a third or more of their weight above about the starting slab's middle, and can jump by 1 eV or more as a level crosses that share. They are a thin slab's, which may be surface states, and aren't the bulk's ionisation energy or electron affinity.", "edges": {"r²SCAN+rVV10": {"before": {"whole_slab": [-5.04, -3.58], "upper_half": [-5.04, -3.58]}, "after": {"whole_slab": [-5.76, -4.17], "upper_half": [-5.76, -4.17]}}, "HSE06": {"before": {"whole_slab": [-5.24, -3.4], "upper_half": [-5.24, -3.4]}, "after": {"whole_slab": [-6.01, -4.02], "upper_half": [-6.01, -4.02]}}}, "rise_of_the_vacuum_level_over_the_held_atoms'_potential": {"r²SCAN+rVV10": 0.69, "RPBE": 0.66, "rev-vdW-DF2": 0.68, "HSE06": 0.75}}, "other_structures": {"others_that_r²SCAN+rVV10_relaxed_to_within_0.01_to_0.2_eV_a_cell": 0, "some_with_other_sites_or_bonds (which needn't be the next lowest)": [{"r²SCAN+rVV10_energy_above_this_one_eV_a_cell": 0.62, "added_atoms": "6 F bonded to 1 Si; 4 H bonded to 1 Si; 2 H bonded to 1 Ge. Broken bonds of the surface's own: 9. New ones: 3."}, {"r²SCAN+rVV10_energy_above_this_one_eV_a_cell": 0.66, "added_atoms": "5 F bonded to 1 Si; 3 H bonded to 1 Ge; 3 H bonded to 1 Si; 1 F bonded to 1 Si, with at least one of those over 0.6 Å above it. Broken bonds of the surface's own: 8. New ones: 2."}]}, "structure": {"about": "Relaxed in r²SCAN+rVV10, in Cartesian Å, and without its 48 deepest atoms.", "cell": [[11.067, 0.0, 0.0], [0.0, 11.067, 0.0], [0.0, 0.0, 30.0]], "added": ["F 7.08 2.90 14.24", "F 2.88 7.07 14.19", "F 9.47 3.73 14.09", "F 3.70 9.47 14.09", "F 5.15 7.63 13.15", "F 7.61 5.14 13.13", "H 3.86 5.55 12.31", "H 7.43 9.15 12.18", "H 1.16 4.29 11.73", "H 4.27 1.14 11.71", "H 1.44 1.48 11.04", "H 6.05 6.05 10.69"], "others": ["Si 8.11 3.65 13.30", "Si 3.65 8.11 13.28", "H 3.24 3.25 13.04", "H 10.60 5.89 12.49", "H 5.87 10.58 12.45", "H 5.56 3.75 12.30", "H 9.17 7.41 12.16", "Ge 4.09 4.06 12.07", "H 9.59 1.54 11.63", "H 1.57 9.59 11.59", "Si 0.18 5.33 11.28", "Ge 8.29 8.28 11.27", "Si 5.30 0.16 11.24", "Ge 8.54 2.59 11.24", "Ge 2.63 8.55 11.20", "H 10.54 10.53 10.74", "Ge 6.88 1.37 9.95", "Ge 1.37 6.89 9.95", "Si 9.66 9.66 9.90", "Si 6.93 6.93 9.86", "Ge 9.75 4.17 9.83", "Si 4.17 9.74 9.82", "Ge 3.57 3.57 9.77", "Si 1.84 1.84 9.65", "Si 5.55 8.31 8.54", "Ge 8.32 11.06 8.53", "Ge 11.05 8.32 8.52", "Si 8.28 5.55 8.51", "Ge 5.49 2.76 8.50", "Ge 2.70 5.46 8.49", "Si 2.80 0.03 8.45", "Si 0.07 2.81 8.42"]}, "run_times": ["r²SCAN+rVV10 relaxation of the starting surface in our DFT code, with other functionals' single points (80 atoms): 508 s on 16 vCPUs (AMD EPYC).", "r²SCAN+rVV10 relaxations of a gas in our DFT code, with other functionals' single points, 6 runs (2 to 5 atoms): 69 to 1,851 s each on 8 vCPUs (AMD EPYC).", "relaxations with the treatment undone, on the learned potential PET-MAD-S (1.6): 22 s on 16 vCPUs (AMD EPYC 9755).", "r²SCAN+rVV10 relaxations of the surfaces that products leave behind, in our DFT code, with other functionals' single points, 3 runs (78 to 87 atoms): 1,415 to 5,459 s each on 16 vCPUs (AMD EPYC, Intel Xeon 6975P-C).", "HSE06 single points in our DFT code, from r²SCAN+rVV10's states (80 atoms): 94 s on one H200.", "HSE06 single points in our DFT code, from r²SCAN+rVV10's states, 2 runs (78 to 92 atoms): 52 to 120 s each on one H100.", "basin hopping on the learned potentials PET-MAD-XS and PET-MAD-S (1.6), 2 runs (92 atoms): 2,042 to 2,787 s each on 16 vCPUs (AMD EPYC).", "random changes to structures, with no calculation, 2 runs: 5 to 7 s each on 4 vCPUs (AMD EPYC).", "relaxations with a learned potential, and not DFT, 4 runs (92 atoms): 1 to 34 s each on one shared H100.", "r²SCAN+rVV10 relaxations of a coverage's candidates in our DFT code, with other functionals' single points, 3 runs (92 atoms): 533 to 3,970 s each on 16 vCPUs (AMD EPYC, AMD EPYC 9755).", "r²SCAN+rVV10 relaxations of the surfaces that products leave behind, in our DFT code, with other functionals' single points (88 atoms): 3,251 s on 32 vCPUs (Intel Xeon 6975P-C).", "a look for atoms to remove, on the learned potential PET-MAD-S (1.6): 212 s on 32 vCPUs (AMD EPYC 9755)."]}